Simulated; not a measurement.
{"formula": "K4Ag2AsP", "space_group": "Amm2", "property": "refractive index and optical absorption", "method": {"name": "r²SCAN+rVV10 by independent particles, moved to HSE06's gap, without excitons, local fields, phonons or spin–orbit coupling", "program": "dft", "known_error": "In our tests on 54 crystals with direct gaps over 1.2 eV, it missed the refractive index measured below the gap by 3% on average, while Abbe numbers were about a quarter too high, and absorption near the edge was often only half the measured."}, "notes": ["The onsets share the error of HSE06's gap. In our tests on 80 compounds of Cu or Ag, HSE06 missed the measured gap by 0.35 eV on average, and was usually too narrow.", "The remaining notes are on the crystal's structure and ground state.", "The gap in r²SCAN+rVV10 is typically 20 to 30% too narrow, by our tests."], "caution": "Some of these results are doubtful; see the notes after them.", "values": {"refractive_index_at_long_wavelengths": 2.55, "electronic_permittivity": 6.5, "refractive_index_at_589_nm": 3.14, "refractive_index_at_589_nm_by_polarisation": {"along a": 3.54, "along b": 2.6, "along c": 3.21}, "birefringence_at_long_wavelengths": 0.438, "birefringence_at_589_nm": 0.938, "abbe_number": null, "onset_of_direct_absorption_at_1_per_μm_eV": 2.21, "onset_above_band_gap_eV": 0.39, "onset_of_direct_absorption_at_10_per_μm_eV": 2.43, "direct_absorption_at_589_nm_per_μm": 0.41, "efficiency_of_an_ideal_solar_cell_0.5_μm_thick_by_direct_absorption_percent": 16.5}, "structure": {"cell": {"a": 5.912, "b": 9.813, "c": 7.777}, "sites": [["K", "4d", 0, 0.1697, 0], ["K", "4e", 0.5, 0.172, 0.2816], ["Ag", "4c", 0.2522, 0, 0.6486], ["As", "2a", 0, 0, 0.3848], ["P", "2b", 0.5, 0, 0.8996]], "relaxed_in": "r²SCAN+rVV10", "starting_structure": "a calculated one from the Open Quantum Materials Database"}, "ground_state": {"method": "r²SCAN+rVV10", "program": "dft", "energy_above_hull_meV_per_atom": 1, "magnetic_order": "none"}, "notes_on_the_results": {"notes": ["Every transition is moved up by 0.41 eV, which makes the least direct gap 1.96 eV, as in HSE06. The band gap in HSE06 is 1.83 eV, and without phonons nothing is absorbed between the two.", "The transition across r²SCAN+rVV10's least direct gap, at Γ, is weak: its Kane energy 2|p|²/m is 0.30 eV, as a mean over polarisations (0.00 along a, 0.90 along b and 0.00 along c). The first transition at that point whose mean Kane energy is 1 eV or more lies 0.28 eV higher.", "Some polarisation reaches 1 per μm at 2.02 eV, and at 2.35 eV all of them do, a spread of 0.33 eV. By axis, it is first reached at 2.20 eV along a, 2.02 eV along b and 2.35 eV along c.", "Up to 9 eV, the mean ε₂, smoothed by 0.1 eV, has peaks of 9.0 at 2.8 eV, 12 at 3.6 eV and 6.5 at 5.2 eV.", "Light of 589 nm lies above the direct gap, so the index there is the real part of a complex one, which we haven't tested and which can change fast with the wavelength. The mean index rises by 0.7957 from 656 to 486 nm, for an Abbe number of 2.7, which doesn't count, since the crystal absorbs at or near those wavelengths.", "Sunlight (AM1.5G) offers 19.0 mA/cm² above the band gap of 1.83 eV, of which a film 500 nm thick on a mirror, with no reflection at its front, absorbs 11.8 by direct transitions. With only the radiative loss of a perfect absorber with that gap, a film's efficiency would be 16.5%."]}, "run_times": {"this_property": ["HSE06 single point with band energies (8 atoms, 105 k-points, bands at 5 k-points): 20 s on 16 vCPUs (AMD EPYC).", "r²SCAN+rVV10 single point with independent-particle optics (8 atoms, 105 k-points, 88 bands, k·p interpolation between the k-points): 60 s on 4 vCPUs (Intel Xeon).", "r²SCAN+rVV10 single point with independent-particle optics (8 atoms, 105 k-points, 1 k-point for the optics, 16 empty bands): 29 s on 4 vCPUs (Intel Xeon).", "Together these used 11 vCPU-minutes."]}}